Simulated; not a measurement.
{"subject": "A step of wet etching: the Si–N bond of Si(OH)₃–NHSi(OH)₃, attacked in water by HO₂⁻, keeping its O–O bond, with 3 further water molecules", "context": "The cluster is a free molecule that stands for one site of silicon nitride, with no lattice to hold it. The etchant is met in the SC-1 clean. Clusters and etchants are crossed systematically, so this needn't be a workable etch, and one step's rate isn't a film's etch rate.", "cluster_smiles": "O[Si](O)(O)[NH:2][Si:1](O)(O)O", "etchant_smiles": "[O-:3]O", "numbered_atoms": "1 is the centre, 2 leaves it, and 3 or an atom like it attacks. Protons on N, O, S and halogens are free to move, so the names are of the starting forms.", "total_charge": -1, "method": {"search": "A learned potential (OrbMol-v2), with a correction for the solvent that we fitted to DFT, searched at random for the complexes, intermediates and saddles, with protons passing directly or by way of the other molecules. It kept only paths on which the named etchant breaks the named bond, though a water may bind the centre too, and which leave the cluster's other bonds whole. So an attack by another of the molecules, on another bond or on a capping group may be faster. Most of that search ran on a quicker network that we taught to copy the potential, which then refined the lowest. All structures are closed shells, so no path by way of radicals, or of the solid's own electrons and holes, was searched.", "structures_and_vibrations": "B3LYP-D4 in PySCF, in a C-PCM continuum of water with SMD's radii (but at least 2 Å for metals), then converged the lowest candidates, followed each saddle downhill to both its ends by relaxations in short steps, and gave the vibrations, by differences of its forces. Its basis is def2-SVP on H to F, and def2-TZVP on heavier atoms without the main groups' f functions, with diffuse functions on N, chalcogens and halogens. Every structure, vibration and energy here is from DFT or beyond. ", "energies": "Final energies are single points by PySCF, in the def2-TZVPD basis with density fitting, in SMD's continuum of water at 25 °C, with SMD18's radii for Br and I and at least 2 Å for each metal. Elements past Kr have def2's scalar-relativistic core potentials, and there is no other relativity, no spin–orbit coupling and no counterpoise correction. The second continuum is C-PCM, with 1.2 times the van der Waals radii (1.32 Å for H, and at least 2.4 Å for metals) and no surface tensions. The values in a vacuum are on the same structures. There most ions with two or more negative charges don't bind their last electrons, which only the basis holds in. CCSD(T) is a composite estimate of its basis limit in a vacuum, with ωB97M-V's solvation energy added: Hartree–Fock in quadruple zeta, MP2's correlation extrapolated from triple and quadruple zeta (both by PySCF), and Psi4's DLPNO-CCSD(T) less its local MP2 in triple zeta, with its normal cut-offs, but for a tight one on pairs and looser ones on triples. The bases are jun-cc-pV(n+d)Z for H, B to F and Al to Cl, cc-pwCVnZ for the d block, and aug-cc-pwCVnZ less its highest diffuse shell for the heavier p block, with core potentials from Cu on. The d block's outer cores and the heavier p block's d shells are correlated, and other cores are frozen. On 14 small reactions of ours, the local approximation was 0.014 eV (0.6% of their mean size) from canonical CCSD(T) on average, and at most 0.04 eV (3%), and bound every complex a little too weakly.", "charges_and_bond_orders": "Charges, Wiberg's bond orders (both in intrinsic atomic orbitals) and frontier levels are ωB97M-V's in SMD. Atoms are numbered by their lines in that point's own structure, and angles are in degrees.", "free_energies": "A free energy adds to each method's energy the zero-point and thermal terms of a rigid rotor and harmonic oscillator, with Grimme's free-rotor entropy for soft modes, at 1 mol/L. Each state is the lowest arrangement that was found for it, with no symmetry number or entropy of conformers, so values are for one bond. Changes of conformer and of hydrogen bonds, the moves of protons away from an intermediate's centre or within the reactants' and products' complexes, and a metal's uptake of water are all taken to be fast.", "barriers_and_rates": "The barrier is the largest rise in free energy along the path, from the separate reactants, their complex, or any intermediate that is reached before that rise's top. B3LYP-D4, with estimated thermal terms, judges which minima off the path are so reached. But where such a minimum seemed deep enough to raise the barrier, and its way in lay within about 30 kJ/mol of that top, ωB97M-V at 25 °C settles it for all methods. Every method's barrier is along the path that is lowest by ωB97M-V, which needn't be its own lowest. Rates are Eyring's, with no tunnelling or recrossing. The continuum is that of pure water at 25 °C at every temperature, which is a rough stand-in for a hot or concentrated bath, and its own entropy is counted in the energy. Bringing molecules together costs a gas's entropy here, so a barrier from the separate reactants probably grows too fast with temperature, by roughly 15 kJ/mol in 100 K, and these rates give no reliable activation energy."}, "known_errors": "These calculations missed their check against measurements, in every method. On 31 measured rates of molecules in water, ωB97M-V's barriers are 13 kJ/mol (17%) off on average, which is over a hundredfold in rate. It orders 49 of 53 clearly different pairs of molecules' rates rightly, but its differences are about as far off as the measured ones are large. Against 19 etch rates of Si, Ge and their compounds, each taken as one site's barrier, it's 27 kJ/mol (30%) off, and orders only 16 of 21 clear pairs rightly, so it doesn't predict selectivities. Its 22 activation energies are 30 kJ/mol (51%) too low on average. No molecule tested an oxidation, fluoride's attack on Si, or any bond of Si or Ge but Si–O, and nothing tested HfO₂, ZrO₂, a low-k film or any III–V compound but AlN. For Si–N bonds, ωB97M-V's barriers are 38 kJ/mol (40%) too low on average against six etch rates of silicon nitride, and they wrongly make it faster than silica in dilute HF. In our own tests, three new searches in place of the one, with an earlier and less thorough way of following them up, moved 102 barriers by 4 kJ/mol (6%) on average, 13 of them by over 10, and by at most 26. Converging and vibrating the structures again in a triple-zeta basis on every atom moved 21 smaller cases' barriers by 1.2 kJ/mol (1.4%) on average, and by at most 4. The forces leave out the grid's response. Adding it, on a finer grid, moved 34 structures' free energies by 0.3 kJ/mol on average (0.4% of a typical barrier), and by at most 3.", "separate_reactants": {"about": "The zero of every level is the cluster alone at 1 mol/L, and the etchant together with its waters at 1 mol/L, each in the continuum. The etchant's waters are arranged as in a further search, for forms with fewer hydrogen bonds, whose softer vibrations lower the free energy. ", "cluster": {"centre": "Si6", "centre's_charge": 1.92, "centre's_neighbours": [{"atoms": "Si6–N5", "group": "NH(Si), which leaves", "length_ang": 1.708, "bond_order": 0.77, "charge": -1.23, "hydrogen_bonds_accepted": 0}, {"atoms": "Si6–O7", "group": "OH", "length_ang": 1.647, "bond_order": 0.72, "charge": -0.89, "hydrogen_bonds_accepted": 1, "angle_from_the_leaving_atom": 103}, {"atoms": "Si6–O8", "group": "OH", "length_ang": 1.639, "bond_order": 0.75, "charge": -0.91, "hydrogen_bonds_accepted": 0, "angle_from_the_leaving_atom": 115}, {"atoms": "Si6–O9", "group": "OH", "length_ang": 1.639, "bond_order": 0.75, "charge": -0.91, "hydrogen_bonds_accepted": 0, "angle_from_the_leaving_atom": 114}], "highest_filled_eV": -10.229, "lowest_empty_eV": 0.48, "imaginary_modes_counted_as_real_per_cm": ["21i"]}, "etchant_with_its_waters": {"molecules": "HO₂⁻ + 3 H₂O", "highest_filled_eV": -8.871, "imaginary_modes_counted_as_real_per_cm": ["54i"]}}, "mechanism": "associative: the centre takes a new group, and the bond breaks afterwards", "lowest_path_found": [{"point": "the reactants' complex", "molecules": "Si₂H₆NO₆⁻ + H₂O₂ + 3 H₂O", "free_energy_at_25_C_kJ_per_mol": {"ωB97M-V": -3.8, "PBE0-D3(BJ)": -9.6, "r²SCAN-D4": -14.8, "LC-ωPBE-D3(BJ)": 2.1, "ωB97M-V in C-PCM": -13.3}, "energy_without_thermal_terms_by_ωB97M-V_kJ_per_mol": -95.1, "centre": "Si6", "centre's_charge": 1.89, "centre's_neighbours": [{"atoms": "Si6–N5", "group": "NH(Si), which leaves", "length_ang": 1.705, "bond_order": 0.79, "charge": -1.24, "hydrogen_bonds_accepted": 0}, {"atoms": "Si6–O7", "group": "OH", "length_ang": 1.641, "bond_order": 0.75, "charge": -0.95, "hydrogen_bonds_accepted": 0, "angle_from_the_leaving_atom": 116}, {"atoms": "Si6–O8", "group": "OH", "length_ang": 1.647, "bond_order": 0.74, "charge": -0.92, "hydrogen_bonds_accepted": 0, "angle_from_the_leaving_atom": 106}, {"atoms": "Si6–O9", "group": "OH", "length_ang": 1.65, "bond_order": 0.72, "charge": -0.91, "hydrogen_bonds_accepted": 1, "angle_from_the_leaving_atom": 111}]}, {"point": "saddle 1", "what": "Between the two ends of its descents, Si6–O10 forms.", "unstable_mode_per_cm": "55i", "that_mode_mostly_changes": ["Si6–O10"], "free_energy_at_25_C_kJ_per_mol": {"ωB97M-V": 33.2, "PBE0-D3(BJ)": 34.9, "r²SCAN-D4": 26.1, "LC-ωPBE-D3(BJ)": 41.7, "ωB97M-V in C-PCM": 22.4}, "energy_without_thermal_terms_by_ωB97M-V_kJ_per_mol": -55.4, "centre": "Si6", "centre's_charge": 1.87, "centre's_neighbours": [{"atoms": "Si6–N5", "group": "NH(Si), which leaves", "length_ang": 1.715, "bond_order": 0.76, "charge": -1.22, "hydrogen_bonds_accepted": 0}, {"atoms": "Si6–O7", "group": "OH", "length_ang": 1.665, "bond_order": 0.7, "charge": -0.93, "hydrogen_bonds_accepted": 0, "angle_from_the_leaving_atom": 101}, {"atoms": "Si6–O8", "group": "OH", "length_ang": 1.658, "bond_order": 0.7, "charge": -0.9, "hydrogen_bonds_accepted": 1, "angle_from_the_leaving_atom": 115}, {"atoms": "Si6–O9", "group": "OH", "length_ang": 1.657, "bond_order": 0.72, "charge": -0.93, "hydrogen_bonds_accepted": 0, "angle_from_the_leaving_atom": 119}, {"atoms": "Si6–O10", "group": "O(O)", "length_ang": 2.544, "bond_order": 0.13, "charge": -0.59, "hydrogen_bonds_accepted": 1, "angle_from_the_leaving_atom": 82}]}, {"point": "intermediate 1", "what": "an adduct", "molecules": "Si₂H₈NO₈⁻ + 3 H₂O", "free_energy_at_25_C_kJ_per_mol": {"ωB97M-V": 14.5, "PBE0-D3(BJ)": 17.9, "r²SCAN-D4": 10.3, "LC-ωPBE-D3(BJ)": 21.8, "ωB97M-V in C-PCM": 5.3}, "energy_without_thermal_terms_by_ωB97M-V_kJ_per_mol": -77.1, "centre": "Si6", "centre's_charge": 1.82, "centre's_neighbours": [{"atoms": "Si6–N5", "group": "NH(Si), which leaves", "length_ang": 1.741, "bond_order": 0.72, "charge": -1.21, "hydrogen_bonds_accepted": 0}, {"atoms": "Si6–O7", "group": "OH", "length_ang": 1.73, "bond_order": 0.6, "charge": -0.96, "hydrogen_bonds_accepted": 0, "angle_from_the_leaving_atom": 92}, {"atoms": "Si6–O8", "group": "OH", "length_ang": 1.696, "bond_order": 0.66, "charge": -0.9, "hydrogen_bonds_accepted": 1, "angle_from_the_leaving_atom": 120}, {"atoms": "Si6–O9", "group": "OH", "length_ang": 1.689, "bond_order": 0.69, "charge": -0.92, "hydrogen_bonds_accepted": 0, "angle_from_the_leaving_atom": 121}, {"atoms": "Si6–O10", "group": "O(O)", "length_ang": 1.929, "bond_order": 0.41, "charge": -0.54, "hydrogen_bonds_accepted": 1, "angle_from_the_leaving_atom": 89}]}, {"point": "saddle 2", "what": "Between the two ends of its descents, H22 moves from O11 to N5.", "unstable_mode_per_cm": "951i", "that_mode_mostly_changes": ["O11–H22", "N5–H22"], "free_energy_at_25_C_kJ_per_mol": {"ωB97M-V": 45.5, "PBE0-D3(BJ)": 38.0, "r²SCAN-D4": 26.4, "LC-ωPBE-D3(BJ)": 46.9, "ωB97M-V in C-PCM": 39.4}, "energy_without_thermal_terms_by_ωB97M-V_kJ_per_mol": -44.8, "centre": "Si6", "centre's_charge": 1.83, "centre's_neighbours": [{"atoms": "Si6–N5", "group": "NH₂(Si), which leaves", "length_ang": 1.918, "bond_order": 0.49, "charge": -1.09, "hydrogen_bonds_accepted": 0}, {"atoms": "Si6–O7", "group": "OH", "length_ang": 1.737, "bond_order": 0.61, "charge": -0.95, "hydrogen_bonds_accepted": 0, "angle_from_the_leaving_atom": 174}, {"atoms": "Si6–O8", "group": "OH", "length_ang": 1.691, "bond_order": 0.66, "charge": -0.9, "hydrogen_bonds_accepted": 1, "angle_from_the_leaving_atom": 90}, {"atoms": "Si6–O9", "group": "OH", "length_ang": 1.696, "bond_order": 0.66, "charge": -0.89, "hydrogen_bonds_accepted": 1, "angle_from_the_leaving_atom": 88}, {"atoms": "Si6–O10", "group": "O(O)", "length_ang": 1.727, "bond_order": 0.65, "charge": -0.6, "hydrogen_bonds_accepted": 0, "angle_from_the_leaving_atom": 88}], "other_changing_bonds": [{"atoms": "N5–H22", "length_ang": 1.256, "bond_order": 0.45}, {"atoms": "O11–H22", "length_ang": 1.237, "bond_order": 0.4}]}, {"point": "intermediate 2", "what": "an adduct", "molecules": "Si₂H₈NO₈⁻ + 3 H₂O", "free_energy_at_25_C_kJ_per_mol": {"ωB97M-V": 7.0, "PBE0-D3(BJ)": 11.8, "r²SCAN-D4": -1.1, "LC-ωPBE-D3(BJ)": 14.9, "ωB97M-V in C-PCM": 1.8}, "energy_without_thermal_terms_by_ωB97M-V_kJ_per_mol": -94.6, "centre": "Si6", "centre's_charge": 1.84, "centre's_neighbours": [{"atoms": "Si6–N5", "group": "NH₂(Si), which leaves", "length_ang": 2.009, "bond_order": 0.41, "charge": -0.97, "hydrogen_bonds_accepted": 0}, {"atoms": "Si6–O7", "group": "OH", "length_ang": 1.669, "bond_order": 0.71, "charge": -0.92, "hydrogen_bonds_accepted": 0, "angle_from_the_leaving_atom": 87}, {"atoms": "Si6–O8", "group": "OH", "length_ang": 1.662, "bond_order": 0.71, "charge": -0.95, "hydrogen_bonds_accepted": 0, "angle_from_the_leaving_atom": 90}, {"atoms": "Si6–O9", "group": "OH", "length_ang": 1.674, "bond_order": 0.7, "charge": -0.91, "hydrogen_bonds_accepted": 1, "angle_from_the_leaving_atom": 86}, {"atoms": "Si6–O11", "group": "O(O)", "length_ang": 1.793, "bond_order": 0.53, "charge": -0.55, "hydrogen_bonds_accepted": 1, "angle_from_the_leaving_atom": 176}]}, {"point": "saddle 3", "what": "Between the two ends of its descents, Si6–N5 breaks.", "unstable_mode_per_cm": "165i", "that_mode_mostly_changes": ["N5–Si6"], "free_energy_at_25_C_kJ_per_mol": {"ωB97M-V": 17.5, "PBE0-D3(BJ)": 21.0, "r²SCAN-D4": 9.4, "LC-ωPBE-D3(BJ)": 26.5, "ωB97M-V in C-PCM": 12.5}, "energy_without_thermal_terms_by_ωB97M-V_kJ_per_mol": -76.3, "centre": "Si6", "centre's_charge": 1.87, "centre's_neighbours": [{"atoms": "Si6–N5", "group": "NH₂(Si), which leaves", "length_ang": 2.379, "bond_order": 0.23, "charge": -1.0, "hydrogen_bonds_accepted": 0}, {"atoms": "Si6–O7", "group": "OH", "length_ang": 1.653, "bond_order": 0.74, "charge": -0.91, "hydrogen_bonds_accepted": 0, "angle_from_the_leaving_atom": 85}, {"atoms": "Si6–O8", "group": "OH", "length_ang": 1.638, "bond_order": 0.76, "charge": -0.95, "hydrogen_bonds_accepted": 0, "angle_from_the_leaving_atom": 84}, {"atoms": "Si6–O9", "group": "OH", "length_ang": 1.657, "bond_order": 0.72, "charge": -0.91, "hydrogen_bonds_accepted": 1, "angle_from_the_leaving_atom": 81}, {"atoms": "Si6–O11", "group": "O(O)", "length_ang": 1.733, "bond_order": 0.58, "charge": -0.58, "hydrogen_bonds_accepted": 0, "angle_from_the_leaving_atom": 176}]}, {"point": "the products' complex", "molecules": "SiH₃O₅⁻ + SiH₅NO₃ + 3 H₂O", "free_energy_at_25_C_kJ_per_mol": {"ωB97M-V": -29.7, "PBE0-D3(BJ)": -34.6, "r²SCAN-D4": -44.8, "LC-ωPBE-D3(BJ)": -23.0, "ωB97M-V in C-PCM": -39.6}, "energy_without_thermal_terms_by_ωB97M-V_kJ_per_mol": -113.5, "centre": "Si6", "centre's_charge": 1.89, "centre's_neighbours": [{"atoms": "Si6–N5", "group": "NH₂(Si), which leaves", "length_ang": 4.388, "bond_order": 0, "charge": -1.03, "hydrogen_bonds_accepted": 1}, {"atoms": "Si6–O7", "group": "OH", "length_ang": 1.655, "bond_order": 0.7, "charge": -0.93, "hydrogen_bonds_accepted": 0}, {"atoms": "Si6–O8", "group": "OH", "length_ang": 1.635, "bond_order": 0.76, "charge": -0.95, "hydrogen_bonds_accepted": 0}, {"atoms": "Si6–O9", "group": "O", "length_ang": 1.589, "bond_order": 0.92, "charge": -1.03, "hydrogen_bonds_accepted": 3}, {"atoms": "Si6–O10", "group": "O(O)", "length_ang": 1.692, "bond_order": 0.62, "charge": -0.59, "hydrogen_bonds_accepted": 0}]}], "barrier": {"at_25_C_kJ_per_mol": {"ωB97M-V": 49.3, "PBE0-D3(BJ)": 47.6, "r²SCAN-D4": 41.2, "LC-ωPBE-D3(BJ)": 46.9, "ωB97M-V in C-PCM": 52.8}, "range_over_the_methods_kJ_per_mol": 11.6, "that_range_as_percent_of_ωB97M-V's_barrier": 24, "by_ωB97M-V_it_runs": "from the reactants' complex to saddle 2", "its_parts_by_ωB97M-V_kJ_per_mol": {"energy_in_a_vacuum": 40.4, "the_continuum": 9.9, "zero_point_energy": -4.6, "thermal_enthalpy": -3.1, "minus_T_times_entropy": 6.7}, "the_same_rise_by_the_structures'_B3LYP-D4_kJ_per_mol": 65.7}, "rates": [{"celsius": 25, "barrier_by_ωB97M-V_kJ_per_mol": 49.3, "log10_of_the_rate_per_second_with_1_mol_per_L_of_etchant": {"ωB97M-V": 4.2, "PBE0-D3(BJ)": 4.5, "r²SCAN-D4": 5.6, "LC-ωPBE-D3(BJ)": 4.6, "ωB97M-V in C-PCM": 3.5}, "log10_of_the_dilute_rate_constant_from_the_separate_reactants_by_ωB97M-V_L_per_mol_s": 4.8}, {"celsius": 80, "barrier_by_ωB97M-V_kJ_per_mol": 60.0, "log10_of_the_rate_per_second_with_1_mol_per_L_of_etchant": {"ωB97M-V": 4.0, "PBE0-D3(BJ)": 5.1, "r²SCAN-D4": 6.6, "LC-ωPBE-D3(BJ)": 3.8, "ωB97M-V in C-PCM": 4.9}}], "net_reaction": {"about": "That bond's reaction with the neutral reagent, between separate molecules in the continuum with no explicit water, each at 1 mol/L but for water, which is pure. Against eight measured equilibria, ωB97M-V's net reactions are 28 kJ/mol (109%) too favourable for the four in which HF replaces a borate's OH, and 6 (47%) off on average for the rest.", "smiles": "OO + O[Si](O)(O)N[Si](O)(O)O >> N[Si](O)(O)O + OO[Si](O)(O)O", "free_energy_at_25_C_kJ_per_mol": {"ωB97M-V": -17.6, "PBE0-D3(BJ)": -12.1, "r²SCAN-D4": -20.8, "LC-ωPBE-D3(BJ)": -11.6, "CCSD(T)": -17.5, "ωB97M-V in C-PCM": -21.1}, "energy_without_thermal_terms_by_ωB97M-V_kJ_per_mol": -5.4}, "other_saddles_or_held_points": {"about": "These are the structures' own B3LYP-D4 energies, with no thermal terms, above the reactants' complex. None is on the paths above.", "list": [{"between": ["the reactants' complex", "intermediate 2"], "is_a_saddle": true, "energy_kJ_per_mol": 74.3, "changing_bonds_ang": ["O–H 1.05", "Si–O 2.38", "O–H 1.48"]}, {"between": ["the products' complex", "intermediate 1"], "is_a_saddle": true, "energy_kJ_per_mol": 85.3, "changing_bonds_ang": ["N–Si 2.01", "N–H 1.21", "O–H 1.28"]}]}, "starts_in_the_search": 9583, "series": ["Si(OH)₃ bound to N, in which what changes is the group that leaves", "M(OH)₃–NHM(OH)₃, in which what changes is the element M", "Si(OH)₃–NHSi(OH)₃ with each etchant"], "structures_ang": {"the separate cluster": ["O -0.896 0.297 1.940", "Si 0.588 0.713 1.385", "O 0.859 2.322 1.573", "O 1.784 0.120 2.341", "N 0.717 0.187 -0.244", "Si -0.351 -0.601 -1.319", "O -1.670 -0.917 -0.385", "O -0.733 0.260 -2.660", "O 0.286 -1.947 -2.003", "H -1.456 -0.188 1.298", "H 0.291 2.936 1.086", "H 1.889 -0.842 2.390", "H 1.627 0.395 -0.664", "H -2.486 -1.257 -0.782", "H -1.093 1.152 -2.542", "H 0.642 -2.630 -1.414"], "the reactants' complex": ["O -1.590 -0.254 0.489", "Si -0.855 -1.604 0.919", "O -1.591 -2.455 2.143", "O -0.880 -2.760 -0.273", "N 0.780 -1.268 1.400", "Si 1.823 0.024 1.012", "O 1.547 1.433 1.806", "O 3.332 -0.475 1.441", "O 1.730 0.398 -0.592", "O -1.098 1.928 1.657", "O -1.498 2.956 0.723", "O 0.039 2.438 -1.425", "O 0.494 -1.338 -2.289", "O -1.625 0.323 -2.046", "H -1.353 1.031 1.184", "H -1.719 -1.984 2.978", "H -0.386 -2.489 -1.074", "H 1.212 -1.996 1.971", "H 0.607 1.751 1.772", "H 4.040 0.184 1.492", "H 1.414 -0.291 -1.229", "H -0.876 2.820 -0.049", "H -0.618 1.818 -1.816", "H 0.739 1.826 -1.103", "H -0.293 -0.755 -2.439", "H 0.836 -1.571 -3.165", "H -2.510 0.224 -2.427", "H -1.699 0.085 -1.061"], "saddle 1": ["O 1.486 -2.579 -0.945", "Si 1.315 -0.956 -0.656", "O 1.366 -0.654 0.964", "O 2.632 -0.260 -1.330", "N -0.212 -0.631 -1.359", "Si -1.395 0.601 -1.205", "O -2.715 -0.153 -1.883", "O -1.884 0.921 0.347", "O -1.260 1.966 -2.136", "O 0.575 1.902 -0.257", "O 0.450 1.887 1.200", "O -2.722 -1.228 1.807", "O 3.019 2.347 -0.780", "O -0.255 -2.175 2.448", "H 2.356 -2.967 -0.775", "H 0.769 -1.212 1.539", "H 2.853 0.687 -1.125", "H -0.519 -1.377 -1.986", "H -3.485 0.403 -2.068", "H -1.174 1.339 0.896", "H -0.600 2.561 -1.736", "H 0.853 1.007 1.398", "H -3.188 -1.825 1.203", "H -2.473 -0.446 1.253", "H 2.025 2.259 -0.520", "H 3.496 2.495 0.050", "H -1.178 -1.864 2.255", "H -0.136 -2.049 3.401"], "intermediate 1": ["O 1.529 -2.661 -0.900", "Si 1.386 -1.047 -0.571", "O 1.502 -0.778 1.060", "O 2.696 -0.331 -1.247", "N -0.147 -0.632 -1.180", "Si -1.138 0.787 -0.994", "O -2.483 0.038 -1.783", "O -1.994 1.027 0.450", "O -1.065 2.046 -2.118", "O 0.360 1.692 -0.183", "O 0.435 1.688 1.264", "O -2.735 -1.327 1.584", "O 2.720 2.391 -1.121", "O -0.298 -2.166 2.474", "H 2.376 -3.086 -0.702", "H 0.851 -1.288 1.620", "H 2.794 0.652 -1.202", "H -0.596 -1.372 -1.718", "H -3.237 0.630 -1.906", "H -1.409 1.395 1.141", "H -0.442 2.743 -1.870", "H 0.897 0.826 1.425", "H -3.065 -1.905 0.880", "H -2.523 -0.469 1.132", "H 1.807 2.259 -0.737", "H 3.256 2.749 -0.398", "H -1.200 -1.878 2.173", "H -0.278 -1.984 3.426"], "saddle 2": ["O 0.097 1.551 2.480", "Si -0.679 0.877 1.212", "O -1.325 -0.548 1.766", "O -1.850 1.906 0.747", "N 0.426 0.555 -0.096", "Si 0.153 -0.755 -1.471", "O 0.059 -1.889 -2.784", "O -1.441 -0.954 -0.946", "O 1.364 -1.688 -0.736", "O 0.443 0.482 -2.640", "O 0.516 1.852 -2.129", "O 2.157 -0.006 3.315", "O -2.017 2.566 -1.846", "O 1.094 -2.162 1.985", "H 0.865 1.039 2.850", "H -1.667 -1.058 1.003", "H -1.957 2.141 -0.217", "H 1.375 0.446 0.271", "H -0.472 -1.592 -3.535", "H -1.948 -1.592 -1.468", "H 1.583 -2.484 -1.243", "H 0.513 1.469 -0.953", "H 1.267 -2.052 1.020", "H 2.991 0.274 2.909", "H -2.569 1.943 -2.342", "H -1.069 2.325 -2.076", "H 1.901 -0.836 2.835", "H 0.188 -1.810 2.087"], "intermediate 2": ["O 0.192 1.983 -1.963", "Si 0.723 0.509 -2.475", "O -0.317 -0.676 -2.553", "O 1.521 0.866 -3.873", "N 1.929 0.053 -1.201", "Si 1.126 -0.548 0.539", "O 2.693 -0.670 1.103", "O 0.411 -1.827 -0.244", "O 0.400 0.959 0.592", "O 0.715 -0.429 3.219", "O 0.355 -1.181 2.029", "O -2.610 -0.448 -1.205", "O -2.428 -1.066 1.503", "O -1.452 1.189 2.661", "H 0.073 1.963 -0.988", "H 0.110 -1.595 -1.164", "H 1.641 0.145 -4.509", "H 2.528 -0.713 -1.528", "H 2.756 -0.942 2.030", "H -2.063 0.497 2.304", "H -0.257 1.125 1.302", "H -1.755 -0.505 -1.726", "H -2.890 0.475 -1.290", "H -2.472 -0.865 0.536", "H -1.995 1.933 2.960", "H -1.483 -1.278 1.670", "H -0.025 0.219 3.280", "H 2.574 0.827 -1.011"], "saddle 3": ["O 0.128 1.925 -1.728", "Si 0.741 0.524 -2.360", "O -0.217 -0.742 -2.375", "O 1.259 1.017 -3.855", "N 2.081 0.135 -1.270", "Si 1.211 -0.631 0.808", "O 2.799 -0.739 1.252", "O 0.543 -1.818 -0.103", "O 0.541 0.885 0.804", "O 0.853 -0.471 3.432", "O 0.543 -1.283 2.268", "O -2.625 -0.438 -1.345", "O -2.936 -0.746 1.338", "O -1.385 0.957 2.731", "H 0.107 1.847 -0.749", "H 0.230 -1.528 -1.017", "H 1.345 0.331 -4.533", "H 2.659 -0.640 -1.606", "H 3.462 -0.385 0.645", "H -2.035 0.367 2.260", "H -0.160 1.031 1.485", "H -1.708 -0.529 -1.754", "H -2.935 0.440 -1.612", "H -2.776 -0.642 0.362", "H -1.870 1.745 3.016", "H -2.618 -1.637 1.549", "H 0.052 0.104 3.469", "H 2.713 0.923 -1.107"], "the products' complex": ["O 1.194 -2.560 -1.100", "Si 0.843 -1.402 -2.198", "O 1.868 -1.430 -3.490", "O 1.041 0.100 -1.609", "N -0.798 -1.691 -2.677", "Si -1.362 0.138 1.271", "O -1.492 -0.772 2.648", "O -2.249 1.489 1.516", "O 0.137 0.380 0.805", "O -2.261 -0.814 0.199", "O -2.396 -0.138 -1.084", "O 1.824 -1.599 1.328", "O -0.898 3.752 2.164", "O 1.427 2.624 1.323", "H 1.502 -2.268 -0.198", "H 1.822 -2.188 -4.091", "H 0.651 0.264 -0.689", "H -1.134 -2.649 -2.561", "H -0.866 -1.505 2.750", "H -1.777 2.322 1.778", "H 0.961 1.762 1.104", "H -1.818 -0.720 -1.677", "H 1.230 -0.800 1.212", "H 2.724 -1.245 1.397", "H 0.008 3.449 1.895", "H -0.844 3.898 3.121", "H 1.731 2.972 0.471", "H -1.066 -1.368 -3.609"]}, "run_times": ["search by a learned potential (OrbMol-v2) plus a model of solvation (28 atoms): 692 s on 32 vCPUs (AMD EPYC).", "convergence of saddles, with the descents to their ends, by B3LYP-D4 in C-PCM water, in PySCF, 5 runs (28 atoms): 448 to 1,076 s each on 16 vCPUs (AMD EPYC).", "relaxation of the lowest candidates by B3LYP-D4 in C-PCM water, in PySCF, 4 runs (28 atoms): 415 to 518 s each on 16 vCPUs (AMD EPYC, Intel Xeon).", "vibrations by B3LYP-D4 in C-PCM water, in PySCF, 7 runs (28 atoms): 484 to 896 s each on 32 vCPUs (AMD EPYC, Intel Xeon).", "def2-TZVPD single points in PySCF, in four functionals in SMD water, and in ωB97M-V also in C-PCM and a vacuum, 9 runs (28 atoms): 597 to 920 s each on 8 vCPUs (AMD EPYC, Intel Xeon).", "search by a learned potential (OrbMol-v2) plus a model of solvation, 2 runs (12 to 16 atoms): 177 to 329 s each on 16 vCPUs (AMD EPYC).", "relaxation of the lowest candidates by B3LYP-D4 in C-PCM water, in PySCF (16 atoms): 183 s on 8 vCPUs (AMD EPYC).", "vibrations by B3LYP-D4 in C-PCM water, in PySCF (16 atoms): 183 s on 16 vCPUs (AMD EPYC).", "relaxation of the lowest candidates by B3LYP-D4 in C-PCM water, in PySCF, 4 runs (4 to 12 atoms): 19 to 139 s each on 4 vCPUs (AMD EPYC).", "vibrations by B3LYP-D4 in C-PCM water, in PySCF, 4 runs (4 to 12 atoms): 13 to 170 s each on 4 vCPUs (AMD EPYC).", "search by a learned potential (OrbMol-v2) plus a model of solvation, 3 runs (4 to 10 atoms): 60 to 237 s each on 4 vCPUs (AMD EPYC).", "def2-TZVPD single points in PySCF, in four functionals in SMD water, and in ωB97M-V also in C-PCM and a vacuum, 5 runs (4 to 16 atoms): 22 to 315 s each on 4 vCPUs (AMD EPYC, Intel Xeon)."]}